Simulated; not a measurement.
{"formula": "Pd2CuAg5", "space_group": "Pbam", "property": "electric field gradients and quadrupole couplings", "method": {"name": "r²SCAN", "program": "our DFT code", "known_error": "In our tests on 74 crystals, 83 quadrupole couplings of various elements lay typically 10% from the measured ones, and within 25% four times in five, though small ones can be far off."}, "notes": ["The gradients are for atoms at rest. Vzz is the tensor's principal value of largest size. A coupling is the size of eQVzz/h, for the isotope's tabulated quadrupole moment Q (Stone, IAEA, INDC(NDS)-0833, 2021). A site's number counts its element's sites in the structure's order.", "The gradient at Pd is what is left of large parts that cancel. In our repeats of gradients over 0.3 × 10²¹ V/m² that passed our other checks, our DFT code's and VASP's sizes differed by over a quarter at 3 of 36 sites of Pd and 12 of 55 of Pt."], "caution": "Some of these results are doubtful; see the notes after them.", "structure": {"cell": {"a": 5.684, "b": 11.34, "c": 3.955}, "sites": [["Pd", "4g", 0.2362, 0.1198, 0], ["Cu", "2b", 0, 0, 0.5], ["Ag", "2d", 0, 0.5, 0.5], ["Ag", "4g", 0.2468, 0.3761, 0], ["Ag", "4h", 0.008, 0.7529, 0.5]], "relaxed_in": "r²SCAN", "starting_structure": "a calculated one from the Alexandria database"}, "values": {"sites": {"Pd": {"Vzz_1e21_V_per_m2": -0.63, "asymmetry": 0.27, "isotope": "105Pd", "quadrupole_coupling_size_MHz": 9.99, "highest_NQR_line_MHz": 2.95}, "Cu": {"Vzz_1e21_V_per_m2": 2.22, "asymmetry": 0.13, "Vzz_axis": "at 89° to its shortest bond (to Pd)", "isotope": "63Cu", "quadrupole_coupling_size_MHz": 11.8, "highest_NQR_line_MHz": 5.92}, "Ag1": {"Vzz_1e21_V_per_m2": 3.66, "asymmetry": 0.08}, "Ag2": {"Vzz_1e21_V_per_m2": 3.69, "asymmetry": 0.01}, "Ag3": {"Vzz_1e21_V_per_m2": 3.21, "asymmetry": 0.12}}}, "ground_state": {"method": "r²SCAN", "program": "our DFT code", "energy_above_hull_meV_per_atom": 40, "magnetic_order": "none"}, "notes_on_the_results": {"notes": ["Among the atoms of Cu, Vzz lies along 2 different directions.", "By Löwdin's projections, Cu's d orbitals hold 9.83 electrons, and dxy + dx²−y² − (dxz + dyz)/2 − dz² is 0.00, with z along the axis of Vzz. These counts move charge from anions to cations, so they compare only between sites with like neighbours, and to about 0.03 electron. A positive imbalance makes Vzz more positive, but uneven p orbitals, which aren't counted, often outweigh it.", "At Pd, Ag1, Ag2 and Ag3, a coarser mesh of k-points may change the gradient by up to a quarter, or by 0.04 × 10²¹ V/m² where it is small."]}, "run_times": {"this_property": ["Our DFT code, r²SCAN single point with electric field gradients, 2 runs (16 atoms): 24 s (324 k-points) and 40 s (704 k-points) on 16 vCPUs (Intel Xeon).", "Our DFT code, r²SCAN single point (16 atoms, 324 k-points): 27 s on 16 vCPUs (Intel Xeon).", "Together these used 24 vCPU-minutes."]}}